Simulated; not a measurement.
{"formula": "LiCl·H2O", "space_group": "Cmcm", "property": "spin–orbit splittings at the band edges", "method": {"name": "r²SCAN with spin–orbit coupling", "program": "dft", "known_error": "In our tests on 11 semiconductors with no atom heavier than tellurium, r²SCAN's split-off energies were typically 5% under the measured ones (in Carrier and Wei, arXiv:cond-mat/0403409), while its gaps are usually too narrow, and its spin splittings have had only one test against measurement (Sakano et al., arXiv:1205.3005)."}, "notes": ["The bands, and so the gap, were made self-consistent with spin–orbit coupling, with no atom moved.", "The crystal has an inversion, which with time reversal keeps every level twofold, so no band's spins are split.", "The remaining notes are on the crystal's structure and ground state.", "The gap in r²SCAN is typically 20 to 30% too narrow, by our tests."], "structure": {"cell": {"a": 7.592, "b": 7.681, "c": 7.591}, "sites": [["Li", "4a", 0, 0, 0], ["Li", "4c", 0, 0.3197, 0.25], ["O", "8f", 0, 0.2652, 0.507], ["H", "16h", 0.1004, 0.3147, 0.5705], ["Cl", "8g", 0.2389, 0.0248, 0.25]], "relaxed_in": "r²SCAN", "starting_structure": "a measured one from the Crystallography Open Database"}, "values": {"r²SCAN_gap_without_the_coupling_eV": 6.17, "r²SCAN_gap_with_the_coupling_eV": 6.15, "valence_top_at": "Γ", "conduction_bottom_at": "Γ", "valence_spin_splitting_meV": 0, "valence_spin_splitting_coefficient_α_eV_Å": 0, "conduction_spin_splitting_meV": 0, "conduction_spin_splitting_coefficient_α_eV_Å": 0}, "ground_state": {"method": "r²SCAN", "program": "dft", "energy_above_hull_meV_per_atom": 0, "magnetic_order": "none"}, "notes_on_the_results": {"notes": ["Without the coupling, neither edge is a threefold level that lies clear of the other bands, so no split-off energy is given."]}, "run_times": {"this_property": ["r²SCAN+SOC single point with band energies (20 atoms, 36 k-points, with a search for the band edges over many further k-points): 7 s on 16 vCPUs (AMD EPYC)."]}}